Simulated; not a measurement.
{"material": "Cr(110) on SrMoO₃(110) (cubic perovskite structure)", "family": "metal films on metallic oxides", "design": {"metal": "Cr(110)", "substrate": "SrMoO3(110)"}, "interface": "Cr(110) on SrMoO₃(110) (cubic perovskite structure)", "metal_structure": "bcc", "model": "A clean film on a clean face, at 0 K. It is strained to a common cell with at least six of its atoms to a layer, and never to a smaller one or a multiple of that, even where the two lattices match, so it usually meets the face at many different sites. The work of adhesion is the work to part them, or twice the metal's surface energy if that is less. The contact angle follows from it by the Young–Dupré equation.", "method": "r²SCAN+rVV10 with PAW at 450 eV, in our DFT code. The learned potential PET-MAD searched for the face's reconstruction and the film's placing, and DFT relaxed the lowest that it found, with the ceramic's lower half held and the film's outer layers rigid. There is no dipole correction. Each material's crystal and surface energy, and an insulator's band edges, were calculated once beforehand, and aren't among this design's timed runs.", "check_against_measurements": {"summary": "No measurement of wetting was found for these crystals, so the values are unchecked. On insulating oxides and halides, the same method's changes were 0.73 J/m² off, against 0.84 for predicting none.", "properties": {}}, "known_limit": "The work to part is the strained film's, while the metal's surface energy is the unstrained one. The contact angle, the cap on the work of adhesion and any interface energy therefore mix the two, and may be biased where the strain changes the film's area by over 5%, as it does in this cell. The size of that bias wasn't calculated. There is no Hubbard U, and no spin unless the metal is a magnet, so the oxide's metal ions at the cut face may be poorly described.", "warnings": ["This face is polar, so half of its outermost plane was moved to the slab's other side. A real one may be compensated otherwise.", "This method makes chromium far too magnetic, with 2.4 to 2.8 μB inside test films and a lattice constant of 2.945 Å in our DFT code, and 2.7 μB and 2.950 Å for the crystal in VASP, against a measured 0.62 μB and 2.884 Å (as quoted by Harris-Lee et al. 2021, arXiv:2103.02532). Held nonmagnetic, in cells of other strains, its surface energy was a quarter higher, and its work to part about 0.1 J/m² higher on three oxides and 1.0 higher on one nitride. So its values needn't be real chromium's.", "The pair was screened for reactions by a potential with no spin, which can miss this metal's."], "caution": "Some of these results are doubtful; see the notes after them.", "work_of_adhesion_J_per_m2": 2.91, "work_to_part_J_per_m2": 2.91, "work_to_part_before_sides_relax_J_per_m2": 4.68, "work_to_part_by_PET_MAD_J_per_m2": 2.73, "given_back_as_sides_relax_J_per_m2": {"film": 0.23, "ceramic": 1.53}, "contact_angle_degrees": 94, "metal_surface_energy_J_per_m2": 3.13, "ceramic_surface_energy_mean_of_both_faces_J_per_m2": 1.74, "first_layer_above_highest_ceramic_atom_angstrom": 1.27, "first_layer_to_nearest_ceramic_atom": {"Cr–O": {"least_angstrom": 1.89, "mean_angstrom": 2.18, "film_atoms": 12, "film_atoms_near_the_least": 10, "near_means_within_angstrom": 0.35}, "Cr–Mo": {"least_angstrom": 2.6, "mean_angstrom": 3.1, "film_atoms": 12, "film_atoms_near_the_least": 7, "near_means_within_angstrom": 0.35}, "Cr–Sr": {"least_angstrom": 3.0, "mean_angstrom": 3.46, "film_atoms": 12, "film_atoms_near_the_least": 4, "near_means_within_angstrom": 0.35}}, "in_the_top_angstrom_of_a_cell_of_the_bare_face": "1 O", "area_angstrom2": 66.6, "film_principal_strains": [-0.049, -0.049], "angle_as_laid_between_film_shortest_in_plane_bond_and_face_shortest_repeat_degrees": 35.3, "k_mesh": [4, 3, 1], "crystals": ["SrMoO₃ is indexed in Pm-3m, with a = 3.961 Å, as DFT relaxed it. It started from the Materials Project's entry mp-18747, which PET-MAD relaxed first."], "structure_relaxed_by_PET_MAD": {"cell_angstrom": [[-5.602, 3.961, 0.0], [-5.602, -7.922, 0.0], [0.0, 0.0, 26.284]], "elements": ["O", "O", "O", "Mo", "Mo", "Mo", "O", "O", "O", "Sr", "Sr", "Sr", "O", "O", "O", "O", "O", "O", "Mo", "Mo", "Mo", "O", "O", "O", "Sr", "Sr", "Sr", "O", "O", "O", "O", "O", "O", "Sr", "Sr", "Sr", "Mo", "Mo", "Mo", "O", "O", "O", "O", "O", "O", "Cr", "Cr", "Cr", "Cr", "Cr", "Cr", "Cr", "Cr", "Cr", "Cr", "Cr", "Cr", "Cr", "Cr", "Cr", "Cr", "Cr", "Cr", "Cr", "Cr", "Cr", "Cr", "Cr", "Cr", "Cr", "Cr", "Cr", "Cr", "Cr", "Cr", "Cr", "Cr", "Cr", "Cr", "Cr", "Cr", "Cr", "Cr", "Cr", "Cr", "Cr", "Cr", "Cr", "Cr", "Cr", "Cr", "Cr", "Cr"], "positions_angstrom": [[-9.576, -3.96, 5.5], [-3.975, 0.001, 5.5], [-3.975, -3.96, 5.5], [-5.446, -3.958, 6.559], [-11.047, -3.958, 6.559], [-5.446, 0.002, 6.559], [-5.625, -1.98, 6.553], [-5.625, -5.941, 6.553], [-5.625, 1.981, 6.553], [-8.319, -1.979, 6.534], [-8.319, -5.94, 6.534], [-2.717, -1.979, 6.534], [-10.04, -3.962, 8.249], [-4.439, -0.001, 8.249], [-4.439, -3.962, 8.249], [-7.156, -3.96, 7.737], [-1.554, 0.001, 7.737], [-7.156, 0.001, 7.737], [-8.402, -3.961, 9.346], [-2.801, -0.0, 9.346], [-2.801, -3.961, 9.346], [-8.402, -1.981, 9.346], [-2.801, 1.98, 9.346], [-2.801, -1.981, 9.346], [-5.602, -1.981, 9.346], [-5.602, -5.942, 9.346], [-5.602, 1.98, 9.346], [-6.822, -3.904, 10.608], [-1.207, -0.121, 10.61], [-6.783, 0.011, 10.619], [-9.593, -4.026, 10.957], [-3.982, 0.014, 11.026], [-4.03, -3.885, 10.996], [-8.408, -1.912, 11.818], [-2.607, 2.018, 11.894], [-2.626, -1.966, 11.896], [-5.565, -3.984, 12.326], [0.164, 0.04, 12.345], [-5.484, -0.035, 12.431], [-5.562, -2.007, 12.341], [-5.581, -5.97, 11.82], [-5.512, 1.98, 12.415], [-7.552, -3.53, 13.366], [-1.601, 0.248, 13.441], [-7.39, -0.242, 13.38], [-13.776, -2.573, 14.809], [-16.362, -6.38, 14.341], [-12.903, -5.138, 14.816], [-20.319, -7.832, 14.57], [-15.716, -9.132, 14.679], [-17.414, -3.854, 14.829], [-16.057, -1.881, 14.406], [-18.893, -5.864, 14.695], [-15.178, -4.498, 14.722], [-11.375, -3.203, 14.71], [-17.895, -8.5, 14.702], [-14.226, -7.213, 14.663], [-15.61, -3.184, 16.714], [-18.389, -7.154, 16.631], [-14.716, -5.873, 16.688], [-16.528, -0.572, 16.637], [-17.47, -9.814, 16.72], [-19.366, -4.533, 16.676], [-14.235, -1.231, 16.634], [-17.008, -5.2, 16.676], [-13.276, -3.869, 16.71], [-20.738, -6.529, 16.672], [-16.09, -7.834, 16.639], [-17.923, -2.538, 16.675], [-13.746, -2.554, 18.702], [-16.547, -6.515, 18.702], [-12.812, -5.195, 18.702], [-20.281, -7.835, 18.702], [-15.613, -9.156, 18.702], [-17.48, -3.874, 18.702], [-16.08, -1.894, 18.702], [-18.881, -5.855, 18.702], [-15.146, -4.534, 18.702], [-11.412, -3.214, 18.702], [-17.947, -8.495, 18.702], [-14.213, -7.175, 18.702], [-15.613, -3.214, 20.784], [-18.414, -7.175, 20.784], [-14.68, -5.855, 20.784], [-16.547, -0.574, 20.784], [-17.48, -9.816, 20.784], [-19.348, -4.534, 20.784], [-14.213, -1.234, 20.784], [-17.014, -5.195, 20.784], [-13.279, -3.874, 20.784], [-20.748, -6.515, 20.784], [-16.08, -7.835, 20.784], [-17.947, -2.554, 20.784]]}, "structure_relaxed_by_DFT": {"cell_angstrom": [[-5.602, 3.961, 0.0], [-5.602, -7.922, 0.0], [0.0, 0.0, 26.284]], "elements": ["O", "O", "O", "Mo", "Mo", "Mo", "O", "O", "O", "Sr", "Sr", "Sr", "O", "O", "O", "O", "O", "O", "Mo", "Mo", "Mo", "O", "O", "O", "Sr", "Sr", "Sr", "O", "O", "O", "O", "O", "O", "Sr", "Sr", "Sr", "Mo", "Mo", "Mo", "O", "O", "O", "O", "O", "O", "Cr", "Cr", "Cr", "Cr", "Cr", "Cr", "Cr", "Cr", "Cr", "Cr", "Cr", "Cr", "Cr", "Cr", "Cr", "Cr", "Cr", "Cr", "Cr", "Cr", "Cr", "Cr", "Cr", "Cr", "Cr", "Cr", "Cr", "Cr", "Cr", "Cr", "Cr", "Cr", "Cr", "Cr", "Cr", "Cr", "Cr", "Cr", "Cr", "Cr", "Cr", "Cr", "Cr", "Cr", "Cr", "Cr", "Cr", "Cr"], "positions_angstrom": [[-9.576, -3.96, 5.5], [-3.975, 0.001, 5.5], [-3.975, -3.96, 5.5], [-5.446, -3.958, 6.559], [-11.047, -3.958, 6.559], [-5.446, 0.002, 6.559], [-5.625, -1.98, 6.553], [-5.625, -5.941, 6.553], [-5.625, 1.981, 6.553], [-8.319, -1.979, 6.534], [-8.319, -5.94, 6.534], [-2.717, -1.979, 6.534], [-10.04, -3.962, 8.249], [-4.439, -0.001, 8.249], [-4.439, -3.962, 8.249], [-7.156, -3.96, 7.737], [-1.554, 0.001, 7.737], [-7.156, 0.001, 7.737], [-8.402, -3.961, 9.346], [-2.801, 0.0, 9.346], [-2.801, -3.961, 9.346], [-8.402, -1.981, 9.346], [-2.801, 1.98, 9.346], [-2.801, -1.981, 9.346], [-5.602, -1.981, 9.346], [-5.602, -5.942, 9.346], [-5.602, 1.98, 9.346], [-6.814, -3.91, 10.616], [-1.213, -0.097, 10.598], [-6.763, 0.016, 10.656], [-9.592, -4.044, 10.973], [-3.975, 0.007, 11.04], [-4.011, -3.877, 11.019], [-8.377, -1.935, 11.848], [-2.59, 2.001, 11.897], [-2.596, -1.951, 11.914], [-5.518, -4.003, 12.288], [0.167, 0.042, 12.306], [-5.501, -0.029, 12.387], [-5.594, -2.005, 12.369], [-5.566, -5.966, 11.839], [-5.497, 1.982, 12.447], [-7.536, -3.608, 13.411], [-1.572, 0.264, 13.47], [-7.371, -0.191, 13.427], [-13.76, -2.578, 14.883], [-16.406, -6.339, 14.327], [-12.879, -5.141, 14.904], [-20.296, -7.826, 14.671], [-15.713, -9.093, 14.759], [-17.415, -3.815, 14.91], [-16.082, -1.87, 14.387], [-18.873, -5.823, 14.76], [-15.16, -4.478, 14.85], [-11.373, -3.193, 14.784], [-17.934, -8.46, 14.866], [-14.222, -7.233, 14.723], [-15.622, -3.178, 16.928], [-18.42, -7.165, 16.897], [-14.708, -5.858, 16.901], [-16.533, -0.557, 16.856], [-17.478, -9.807, 16.932], [-19.358, -4.523, 16.903], [-14.236, -1.215, 16.884], [-17.014, -5.191, 16.886], [-13.282, -3.856, 16.952], [-20.75, -6.505, 16.869], [-16.088, -7.807, 16.87], [-17.953, -2.538, 16.913], [-13.754, -2.54, 19.023], [-16.554, -6.501, 19.023], [-12.82, -5.18, 19.023], [-20.289, -7.821, 19.023], [-15.621, -9.141, 19.023], [-17.488, -3.86, 19.023], [-16.088, -1.88, 19.024], [-18.888, -5.84, 19.024], [-15.154, -4.52, 19.024], [-11.42, -3.2, 19.024], [-17.955, -8.481, 19.024], [-14.22, -7.161, 19.024], [-15.621, -3.2, 21.106], [-18.422, -7.161, 21.106], [-14.687, -5.841, 21.106], [-16.554, -0.559, 21.106], [-17.488, -9.802, 21.106], [-19.355, -4.52, 21.106], [-14.22, -1.219, 21.106], [-17.021, -5.18, 21.106], [-13.287, -3.86, 21.106], [-20.756, -6.501, 21.106], [-16.088, -7.821, 21.106], [-17.955, -2.54, 21.106]]}, "notes_on_the_results": {"warnings": ["Some of the ceramic's atoms have moments in the joined cell, so its bare slab was relaxed with spin too, from those moments. That lowered it by 0.28 J/m², with moments that ended at up to 0.86 μB. The work to part allows for this, though only roughly, since the two cells' moments needn't be arranged alike. The ceramic's surface energy doesn't.", "The ceramic's top, from which the height is taken, is at its highest O, and 0.23 Å above the bare face's. Of the atoms in its outer 1 Å, 5 of 5 O have risen by 0.15 to 0.30 Å and 3 of 3 Mo have risen by 0.11 to 0.19 Å."]}, "run_times": ["search of a film's placings with PET-MAD (93 atoms): 94 s on 16 vCPUs (AMD EPYC).", "r²SCAN+rVV10 relaxation of a slab in our DFT code, 7 runs (45 to 93 atoms): 28 to 1,527 s each on 16 vCPUs (AMD EPYC)."]}